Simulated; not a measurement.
{"formula": "Fe2Al3Si", "space_group": "Fd-3m", "property": "phonon-limited electrical resistivity", "method": {"name": "An attempt at harmonic phonons and their coupling to the electrons by linear response in r²SCAN, without spin–orbit coupling, and then at the Boltzmann equation, whose result our own script scales to the converged plasma energy", "program": "dft", "known_error": "In our tests it gave 0.35 to 1.6 times the measured resistivities of 37 compounds, and typically 0.85 times."}, "notes": ["The remaining notes are on the crystal's structure and ground state.", "r²SCAN puts the magnetic metals Cr, Fe and Co too low in energy beside many of their compounds, so one that has been made can seem unstable, most of all where that element is among its competing phases.", "r²SCAN can give a metal moments that are too large, or that the real one lacks, and can choose the wrong order."], "caution": "Some of these results are doubtful; see the notes after them.", "values": {"resistivity_300K_microohm_cm": null}, "structure": {"origin_choice": 2, "cell": {"a": 10.727}, "sites": [["Fe", "32e", 0.2148, 0.2148, 0.2148], ["Al", "48f", 0.4232, 0.125, 0.125], ["Si", "16c", 0, 0, 0]], "relaxed_in": "r²SCAN", "starting_structure": "a calculated one from the Materials Project"}, "ground_state": {"method": "r²SCAN", "program": "dft", "energy_above_hull_meV_per_atom": 8, "magnetic_order": "antiferromagnetic"}, "notes_on_the_results": {"notes": ["No value is given. The ground state has moments, which a run in PBEsol didn't keep, and this calculation is of the crystal without them.", "The run's numbers follow all the same. They may be far off.", "The DFT code relaxed the crystal again in r²SCAN, where its volume is 1.7% smaller. Linear response gave its harmonic phonons and their coupling to the electrons, on a mesh that stands for a supercell 15 Å wide. The electrons' smearing of 0.4 eV, with which the phonons were calculated, can hide a weak charge-density wave. For the sums over the Fermi surface, the phonons and their coupling were interpolated onto a much denser mesh.", "By the Boltzmann equation, phonons give a perfect crystal 40.0 μΩ cm at 300 K.", "Carriers, in r²SCAN: a plasma energy of 2.72 eV, 0.52 states per eV per atom at the Fermi level, and a root mean square speed of 0.26 × 10⁶ m/s.", "Scattering: λ = 0.27, and λ_tr = 0.28 with each collision counted by how much it turns the current. Half of λ_tr comes from phonons under 29.4 meV. The lifetime, by Drude's formula, is 16.6 fs.", "In μΩ cm, the resistivity is 1207 λ_tr over the square of the plasma energy in eV, times 0.89 for how fully 300 K excites the phonons, and times 0.99 for the rest: the current favours the states that scatter least, and the bands change within kT of the Fermi level. With only the temperature and the phonons' excitation changed, as in Ziman's formula, it rises by 0.412% per K at 300 K, and falls to 3.1 μΩ cm at 77 K, where that formula errs high. Half of the resistivity at 77 K comes from phonons under 24.7 meV.", "The mean free path, weighted by the current, is 4.87 nm. A square wire 8 nm wide along an edge of the cubic cell would have 52.1 μΩ cm, if its walls scatter every electron diffusely. Wires in other directions may differ: in our two tests on cubic metals, they gave up to 7% more in NiAl, and about twice as much in ReO₃.", "By Drude's formula, the resistivity is scaled from the plasma energy on the Fermi surface's mesh to the converged one. The mean free path isn't scaled, and its change with the mesh isn't given. With an eighth of the points on the mesh for the Fermi surface, the resistivity comes out 3% higher, and the wire's differs by 4%. The full mesh's density of states is within 3% of the converged one. The phonons' own mesh wasn't refined."]}, "run_times": {"this_property": ["r²SCAN single point, 2 runs (24 atoms): 9 s (3×3×3 k-mesh) and 15 s (7×7×7 k-mesh) on 4 vCPUs (AMD EPYC).", "r²SCAN relaxation (24 atoms, 5×5×5 k-mesh, 6 steps): 9 s on 16 vCPUs (AMD EPYC).", "r²SCAN DFPT electron–phonon coupling with its ground state, Boltzmann resistivity and Eliashberg equations (24 atoms, 4×4×4 k-mesh, 2×2×2 q-mesh, 12×12×12 fine k- and q-mesh): 6.5 h on 60 vCPUs (Intel Xeon).", "Together these used 392 vCPU-hours."]}}